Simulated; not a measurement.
{"material": "amorphous SiO₂/largely crystalline HfO₂ with an oxide layer of 50% In and 50% Sc", "family": "dipole layers between amorphous silica and largely crystalline hafnia", "design": {"dopant": "In", "codopant": "Sc", "share": 50}, "added_cations_1e14_per_cm2": {"In": 3.63, "Sc": 3.63}, "method": "Learned potentials made this structure. NEP89 quenched the two films, and PET-MAD relaxed them, and then, with every mass set to 25 u, melted the middle of the stack at 5000 K, held it at 3200 K for 4.5 ps, cooled it to 1400 K in 9 ps and then to 100 K, and relaxed it. r²SCAN at 500 eV (PAW, Γ point, dipole correction) then relaxed it for up to 12 steps, towards 0.12 eV/Å. Atoms tagged 0 stayed where the potentials put them, and those tagged 2 moved as one body. The undoped stacks' and crystalline oxides' values were calculated beforehand in the DFT code, with the same PAW files. A threshold shift is the vacuum step of a blank, which is the same stack with a layer of HfO₂, less this stack's.", "check_against_measurements": "This method missed its check: for six elements, differences between mean shifts were 0.32 V off, where 0.25 was allowed and predicting no change gives 0.44. That supports a large change's direction, and not its size. The other quantities are unchecked. No measured shift was compared for In. Measured with Sc alone, in other stacks: −0.05 V for a whole film of its oxide, with fixed charge taken out (Adachi et al., ECS Transactions 11(4), 157, 2007).", "limits": "There is no silicon channel, gate metal or fixed charge, and the layer was put at the interface by hand. The potentials have no explicit long-range electrostatics. PET-MAD's energies favour large dipoles more than r²SCAN's do, so it probably exaggerates differences between layers. The slab's free faces can set its gap. The melt's height is fixed by an assumed volume for each oxide, which the added thickness mostly repeats.", "note": "This is one small glass. Its step scatters from glass to glass by 0.6 to 1.2 V, depending on the layer, so only the mean of many is a prediction. A state's shares are as the DFT code divides it among the atoms, and another division would give other shares.", "zero_of_the_shifts": "The blank only adds HfO₂ to HfO₂, which should shift nothing, yet its vacuum step lies 0.26 ± 0.05 V from that of the stack with no layer, for an unknown cause. So the zero of these shifts is unsure by about that much, and those from the blank were mostly more negative than the measured ones. This layer's mean shift is negative from the blank and positive from the stack with no layer, so the calculation doesn't show which way it moves a threshold.", "threshold_shift_of_all_cells_V": {"mean": -0.08, "standard_error": 0.066, "cells": 127, "mean_from_the_stack_with_no_layer": 0.192}, "r2SCAN": {"vacuum_step_hafnia_less_silica_eV": -2.353, "slab_gap_eV": 3.328, "highest_filled_state_shares": {"O": 0.95, "Si": 0.03, "Hf": 0.0, "In": 0.0, "Sc": 0.02}, "lowest_empty_state_shares": {"O": 0.49, "Si": 0.02, "Hf": 0.29, "In": 0.18, "Sc": 0.02}, "threshold_shift_V": 0.86, "largest_force_left_eV_per_angstrom": 0.083, "dopants": {"In": {"effective_coordination_number": 4.7, "oxygen_bond_angstrom": 2.11, "share_of_its_oxygens_on_Si": 0.42, "share_of_its_oxygens_on_Hf": 0.63}, "Sc": {"effective_coordination_number": 4.12, "oxygen_bond_angstrom": 2.048, "share_of_its_oxygens_on_Si": 0.69, "share_of_its_oxygens_on_Hf": 0.38}}, "Si_O_Si_bridges": 38, "oxygens_on_one_Si": 20, "O_O_bonds": 0}, "HSE06_on_that_structure": {"vacuum_step_hafnia_less_silica_eV": -2.538, "slab_gap_eV": 4.364}, "structure_from_the_learned_potentials": {"cell_angstrom": [10.5, 10.5, 29.0], "elements": "O Si Si O O Si Si O O Si O O Si O O O O O Si O O O O O O O O O Si O O Si O O O Si Si O O O Si O O O Si O O Si O O Si Si Si O Si O O O O Si O O Si Si Si O Si Si O O O O Hf Hf O Hf Hf O O O Hf Hf O O O O O O O O O O Hf O O O Hf Hf Hf O O O O O O Hf O Hf O O O O O O O O O Hf Hf Hf O O O Hf O O O Hf O O Hf Hf Hf O O Hf O O Hf O O Hf O Hf In In O O In O Sc O O O O O Sc Sc Sc In O O O O", "tags": "10001011111010010011000010101010111011110000100001011100011010100010011012111211221212221212222112122111222112121122222121111112121121222211112211111111111111111111", "positions_angstrom": [[10.044, 10.387, 10.181], [2.773, 7.508, 6.129], [5.548, 6.995, 6.933], [3.584, 1.217, 7.874], [2.581, 0.911, 12.365], [3.217, 6.475, 8.639], [10.205, 5.252, 10.721], [0.86, 2.68, 16.122], [2.174, 1.946, 9.916], [3.369, 10.015, 11.922], [8.758, 2.204, 13.931], [2.497, 7.604, 7.728], [2.871, 2.247, 13.345], [8.548, 8.969, 5.971], [0.393, 4.509, 6.707], [6.994, 4.992, 13.351], [6.854, 7.806, 7.445], [10.115, 5.268, 9.07], [3.61, 1.328, 9.509], [1.25, 2.549, 13.405], [9.142, 8.653, 8.541], [6.147, 5.694, 6.171], [2.276, 0.732, 5.741], [8.913, 0.657, 7.508], [0.102, 3.724, 11.074], [10.33, 0.14, 5.364], [7.214, 0.097, 14.515], [8.212, 4.478, 7.415], [7.661, 1.159, 13.346], [4.796, 1.503, 5.591], [8.812, 5.72, 11.343], [2.027, 4.667, 6.661], [3.078, 6.816, 10.194], [8.571, 0.459, 12.159], [4.902, 2.256, 9.913], [0.05, 9.358, 8.961], [6.069, 3.313, 9.47], [3.016, 2.446, 18.127], [4.11, 6.939, 15.281], [2.37, 8.689, 11.883], [6.69, 4.342, 6.872], [7.545, 0.778, 5.247], [4.416, 7.71, 5.976], [2.776, 3.269, 6.251], [8.504, 9.962, 10.879], [5.593, 3.934, 8.014], [2.401, 5.958, 5.693], [9.656, 5.201, 7.523], [9.346, 6.672, 6.912], [6.444, 3.498, 15.369], [8.824, 0.057, 5.976], [5.682, 7.348, 15.004], [1.784, 7.541, 10.869], [0.962, 8.315, 9.733], [1.202, 10.078, 6.069], [2.55, 5.073, 8.149], [4.798, 6.534, 8.293], [0.83, 6.324, 11.342], [6.14, 4.448, 10.62], [6.364, 1.635, 6.004], [7.574, 2.58, 9.338], [6.475, 1.238, 7.587], [7.228, 4.834, 14.946], [3.366, 1.736, 6.358], [7.773, 1.135, 8.57], [0.888, 9.844, 7.659], [3.326, 6.483, 16.647], [8.456, 7.984, 7.237], [6.737, 3.186, 5.759], [6.061, 8.744, 15.767], [7.526, 0.029, 9.712], [1.851, 8.677, 5.475], [4.41, 3.484, 19.57], [4.583, 2.191, 23.327], [6.548, 9.854, 20.136], [9.672, 0.835, 18.247], [4.375, 8.218, 19.642], [2.832, 1.042, 23.751], [3.678, 1.863, 14.723], [7.972, 9.859, 17.975], [2.83, 10.108, 22.223], [6.335, 10.107, 22.222], [1.1, 10.383, 17.893], [4.582, 3.444, 21.745], [2.0, 7.393, 16.809], [6.335, 8.734, 23.692], [9.833, 8.733, 23.703], [8.093, 8.696, 21.74], [5.164, 1.131, 16.856], [2.83, 6.295, 23.752], [4.806, 9.555, 18.269], [4.583, 0.719, 21.936], [9.83, 4.853, 22.228], [8.082, 5.972, 21.932], [6.333, 1.042, 23.75], [2.946, 9.999, 19.944], [8.062, 8.501, 19.555], [4.582, 7.441, 23.324], [3.292, 0.376, 17.904], [1.074, 8.695, 21.74], [8.085, 3.446, 21.743], [6.288, 1.743, 12.794], [7.843, 7.29, 17.853], [3.153, 10.044, 16.124], [1.081, 0.722, 21.934], [2.829, 4.855, 22.23], [4.581, 5.969, 21.937], [1.001, 6.03, 19.678], [6.36, 4.521, 20.025], [6.334, 3.483, 23.698], [4.995, 1.638, 19.522], [8.084, 0.722, 21.931], [9.676, 10.071, 19.984], [6.196, 7.401, 13.504], [1.081, 3.444, 21.748], [2.828, 8.734, 23.691], [6.332, 6.294, 23.75], [8.084, 2.189, 23.325], [6.332, 4.856, 22.227], [8.413, 3.646, 19.551], [4.583, 8.694, 21.74], [9.317, 0.692, 16.326], [6.235, 7.284, 19.755], [6.296, 0.579, 18.511], [10.096, 7.514, 19.352], [10.305, 2.706, 18.7], [9.877, 4.879, 20.201], [8.084, 7.441, 23.323], [5.215, 4.15, 17.878], [9.828, 3.481, 23.701], [1.438, 3.599, 17.624], [10.442, 1.613, 14.735], [1.079, 7.442, 23.324], [2.65, 4.636, 19.897], [9.829, 6.29, 23.752], [9.832, 10.103, 22.225], [9.832, 1.038, 23.753], [1.08, 5.97, 21.936], [6.32, 5.876, 18.246], [0.475, 5.395, 17.819], [7.884, 1.829, 18.875], [9.348, 6.301, 16.922], [2.832, 3.484, 23.703], [1.081, 2.188, 23.33], [5.684, 3.62, 12.441], [4.589, 3.142, 16.156], [2.942, 4.856, 16.614], [8.107, 4.817, 18.01], [1.249, 9.084, 15.879], [2.486, 7.404, 19.738], [4.934, 10.442, 14.922], [8.767, 5.175, 15.406], [3.665, 3.459, 12.672], [4.405, 6.769, 17.924], [4.406, 9.831, 13.138], [9.715, 8.103, 16.053], [8.124, 9.461, 15.919], [7.321, 6.726, 11.93], [0.818, 1.996, 11.256], [1.067, 9.08, 19.589], [8.112, 8.485, 11.315], [0.554, 10.301, 14.442], [6.44, 6.076, 15.848], [3.805, 10.405, 10.37]]}, "structure_after_r2SCAN": {"cell_angstrom": [10.5, 10.5, 29.0], "elements": "O Si Si O O Si Si O O Si O O Si O O O O O Si O O O O O O O O O Si O O Si O O O Si Si O O O Si O O O Si O O Si O O Si Si Si O Si O O O O Si O O Si Si Si O Si Si O O O O Hf Hf O Hf Hf O O O Hf Hf O O O O O O O O O O Hf O O O Hf Hf Hf O O O O O O Hf O Hf O O O O O O O O O Hf Hf Hf O O O Hf O O O Hf O O Hf Hf Hf O O Hf O O Hf O O Hf O Hf In In O O In O Sc O O O O O Sc Sc Sc In O O O O", "tags": "10001011111010010011000010101010111011110000100001011100011010100010011012111211221212221212222112122111222112121122222121111112121121222211112211111111111111111111", "positions_angstrom": [[10.034, 10.378, 10.193], [2.773, 7.508, 6.129], [5.548, 6.995, 6.933], [3.584, 1.217, 7.874], [2.519, 0.811, 12.27], [3.217, 6.475, 8.639], [10.201, 5.176, 10.707], [0.8, 2.373, 15.955], [2.17, 1.938, 9.877], [3.327, 9.941, 11.823], [8.586, 2.151, 13.87], [2.497, 7.604, 7.728], [2.735, 2.15, 13.234], [8.548, 8.969, 5.971], [0.393, 4.509, 6.707], [6.872, 4.889, 13.227], [6.854, 7.806, 7.445], [10.115, 5.268, 9.07], [3.607, 1.32, 9.492], [1.105, 2.404, 13.268], [9.142, 8.653, 8.541], [6.147, 5.694, 6.171], [2.276, 0.732, 5.741], [8.913, 0.657, 7.508], [0.056, 3.631, 10.997], [10.33, 0.14, 5.364], [7.002, 0.063, 14.425], [8.212, 4.478, 7.415], [7.496, 1.115, 13.257], [4.796, 1.503, 5.591], [8.818, 5.625, 11.366], [2.027, 4.667, 6.661], [3.058, 6.787, 10.195], [8.475, 0.349, 12.166], [4.895, 2.253, 9.923], [0.05, 9.358, 8.961], [6.066, 3.309, 9.454], [2.84, 2.289, 18.011], [3.998, 6.768, 15.042], [2.316, 8.637, 11.848], [6.69, 4.342, 6.872], [7.545, 0.778, 5.247], [4.416, 7.71, 5.976], [2.776, 3.269, 6.251], [8.465, 9.888, 10.857], [5.593, 3.934, 8.014], [2.401, 5.958, 5.693], [9.656, 5.201, 7.523], [9.346, 6.672, 6.912], [6.351, 3.363, 15.232], [8.824, 0.057, 5.976], [5.572, 7.21, 14.842], [1.739, 7.48, 10.85], [0.921, 8.273, 9.724], [1.202, 10.078, 6.069], [2.55, 5.073, 8.149], [4.798, 6.534, 8.293], [0.82, 6.245, 11.336], [6.107, 4.474, 10.576], [6.364, 1.635, 6.004], [7.572, 2.575, 9.343], [6.475, 1.238, 7.587], [7.128, 4.702, 14.808], [3.366, 1.736, 6.358], [7.773, 1.135, 8.57], [0.888, 9.844, 7.659], [3.173, 6.31, 16.388], [8.456, 7.984, 7.237], [6.737, 3.186, 5.759], [5.911, 8.598, 15.632], [7.52, 0.016, 9.697], [1.851, 8.677, 5.475], [4.251, 3.312, 19.37], [4.398, 2.011, 23.107], [6.352, 9.676, 19.916], [9.503, 0.674, 18.04], [4.203, 8.053, 19.411], [2.647, 0.862, 23.531], [3.547, 1.729, 14.59], [7.802, 9.709, 17.763], [2.645, 9.928, 22.003], [6.15, 9.927, 22.002], [0.928, 10.219, 17.693], [4.398, 3.264, 21.525], [1.83, 7.198, 16.511], [6.15, 8.554, 23.472], [9.648, 8.553, 23.483], [7.909, 8.516, 21.52], [4.97, 1.008, 16.697], [2.645, 6.115, 23.532], [4.614, 9.409, 18.062], [4.398, 0.539, 21.716], [9.645, 4.673, 22.008], [7.897, 5.792, 21.712], [6.149, 0.862, 23.53], [2.757, 9.826, 19.739], [7.872, 8.341, 19.333], [4.397, 7.261, 23.104], [3.102, 0.228, 17.705], [0.889, 8.515, 21.52], [7.9, 3.266, 21.523], [6.172, 1.703, 12.614], [7.68, 7.14, 17.668], [2.977, 9.888, 15.931], [0.897, 0.543, 21.714], [2.644, 4.675, 22.01], [4.396, 5.789, 21.717], [0.851, 5.832, 19.469], [6.192, 4.357, 19.819], [6.149, 3.303, 23.478], [4.858, 1.484, 19.352], [7.9, 0.542, 21.711], [9.499, 9.889, 19.776], [6.164, 7.311, 13.376], [0.896, 3.264, 21.528], [2.643, 8.555, 23.471], [6.147, 6.114, 23.53], [7.9, 2.009, 23.105], [6.147, 4.676, 22.007], [8.238, 3.484, 19.319], [4.398, 8.514, 21.52], [9.177, 0.516, 16.126], [6.046, 7.117, 19.543], [6.124, 0.424, 18.308], [9.934, 7.329, 19.08], [10.128, 2.545, 18.471], [9.696, 4.719, 19.987], [7.899, 7.261, 23.103], [5.045, 3.999, 17.684], [9.643, 3.301, 23.481], [1.29, 3.41, 17.408], [10.286, 1.435, 14.543], [0.894, 7.262, 23.104], [2.483, 4.483, 19.717], [9.644, 6.11, 23.532], [9.648, 9.923, 22.005], [9.647, 0.858, 23.532], [0.895, 5.79, 21.716], [6.151, 5.722, 18.028], [0.35, 5.203, 17.616], [7.719, 1.661, 18.672], [9.236, 6.19, 16.78], [2.647, 3.304, 23.483], [0.896, 2.009, 23.11], [5.506, 3.574, 12.329], [4.464, 3.029, 15.947], [2.801, 4.678, 16.369], [7.949, 4.677, 17.812], [1.094, 8.917, 15.632], [2.309, 7.241, 19.502], [4.808, 10.314, 14.799], [8.655, 5.08, 15.262], [3.501, 3.411, 12.614], [4.23, 6.615, 17.68], [4.392, 9.729, 12.998], [9.558, 7.979, 15.887], [7.972, 9.318, 15.71], [7.276, 6.602, 11.809], [0.745, 1.886, 11.126], [0.885, 8.89, 19.358], [8.087, 8.393, 11.23], [0.353, 10.118, 14.201], [6.303, 5.931, 15.7], [3.78, 10.366, 10.294]]}, "run_times": ["melt and quench of 2 cells with the learned potential PET-MAD, 64 runs (164 atoms): 2,557 to 7,213 s each on 4 vCPUs (AMD EPYC, Intel Xeon).", "r²SCAN relaxation, 128 runs (164 atoms): 101 to 719 s each on 16 vCPUs (AMD EPYC, Intel Xeon).", "HSE06 single point, 4 runs (164 atoms): 594 to 761 s each on 16 vCPUs (AMD EPYC, Intel Xeon)."]}